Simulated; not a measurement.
{"formula": "Zr2Rh4Pd2B", "space_group": "I4/mmm", "property": "Bader charges", "method": {"name": "r²SCAN, with Bader's analysis of the density", "program": "our DFT code", "known_error": "In our tests on over 100 crystals, our DFT code's and VASP's mean charges of an element differed by 0.01 e in the median, and by about 0.3 e at most, in perchlorates, where our DFT code's match a calculation with all the electrons."}, "notes": ["A Bader charge is not an oxidation state: in a salt it's usually smaller, and in an alloy it also counts how the atoms share the space.", "Our own script averages the atoms' charges, and gives any maximum of the density on a bond between two like atoms of a non-metal or metalloid to those atoms.", "Electrons between the atoms, as in an electride, count as an atom's unless the density has a maximum there."], "values": {"mean_charges_e": {"Zr": 1.81, "Rh": -0.67, "Pd": -0.59, "B": 0.22}, "mean_basin_volumes_Å3": {"Zr": 12.6, "Rh": 16.9, "Pd": 16.4, "B": 5.7}}, "structure": {"cell": {"a": 5.736, "c": 7.971}, "sites": [["Zr", "4d", 0, 0.5, 0.25], ["Rh", "8h", 0.2538, 0.2538, 0], ["Pd", "4e", 0, 0, 0.2612], ["B", "2a", 0, 0, 0]], "relaxed_in": "r²SCAN", "starting_structure": "a calculated one from the Alexandria database"}, "ground_state": {"method": "r²SCAN", "program": "our DFT code", "energy_above_hull_meV_per_atom": 6, "magnetic_order": "none"}, "run_times": {"this_property": ["Our DFT code, r²SCAN single point with Bader charges (9 atoms, 9×9×9 k-mesh): 33 s on 4 vCPUs (AMD EPYC)."]}}